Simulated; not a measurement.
{"formula": "Y2HfNi9", "space_group": "R-3m", "property": "plasma frequency and Fermi velocity", "method": {"name": "r²SCAN", "program": "The DFT code and BoltzTraP2 26.3.1", "known_error": "In our tests on 28 metals, its plasma frequencies missed the measured ones by 13% in the median and were mostly too high, most of all in the magnets Fe and FeSn, at 1.7 and 2.6 times the measured."}, "notes": ["BoltzTraP2 interpolated the bands from 1008 irreducible k-points. The sums over the Fermi surface are at 300 K, without spin–orbit coupling. The plasma frequency is Drude's, unscreened. All electrons are taken to have one mean free path λ, which isn't calculated. Correlations that make electrons heavier are left out.", "These are the figures of the magnetic order that is given, and can change much with that order."], "caution": "The crystal's structure or ground state is in some doubt; see the notes after the results.", "structure": {"cell": {"a": 4.845, "c": 24.175}, "sites": [["Y", "6c", 0, 0, 0.137], ["Hf", "3a", 0, 0, 0], ["Ni", "3b", 0, 0, 0.5], ["Ni", "6c", 0, 0, 0.3335], ["Ni", "18h", 0.1662, 0.8338, 0.2534]], "relaxed_in": "r²SCAN", "starting_structure": "a calculated one from the Alexandria database"}, "values": {"plasma_frequency_eV": 2.67, "rms_fermi_velocity_1e5_m_per_s": 2.1, "resistivity_times_mean_free_path_1e-16_ohm_m2": 17.9, "lowest_plasma_frequency_eV": 2.59, "highest_plasma_frequency_eV": 2.71, "resistivity_times_mean_free_path_along_best_axis_1e-16_ohm_m2": 17.7, "resistivity_times_mean_free_path_along_worst_axis_1e-16_ohm_m2": 18.1, "spin_polarisation_of_current_percent": 6}, "ground_state": {"method": "r²SCAN", "program": "dft", "energy_above_hull_meV_per_atom": 74, "magnetic_order": "ferromagnetic", "kind_of_order_is_decided_in_this_method": false}, "notes_on_the_results": {"notes": ["The plasma frequency is 2.71 eV in the ab plane and 2.59 along c, with a root mean square of 2.67.", "The resistivity times λ is 17.7 × 10⁻¹⁶ Ω m² in the ab plane and 18.1 along c, with a harmonic mean of 17.9.", "The mean plasma frequency is 1.94 eV for the majority spin and 1.83 eV for the minority spin, which add in squares. In these sums the two spins have 0.21 and 0.63 states per eV and atom, with root-mean-square velocities of 3.08 and 1.66 × 10⁵ m/s. With one relaxation time, the current's spin polarisation is 6%, in favour of the majority spin.", "The remaining notes are on the crystal's structure and ground state.", "The magnetic order is undecided, since the lowest states are too close to rank with confidence. DFT often gives a metal weak moments that the real one lacks, so this one's may not be real."]}, "run_times": {"this_property": ["r²SCAN single point with band energies, 9 runs (12 atoms, 578 k-points, spin-polarised): from 22 s (bands at 396 k-points) to 90 s (bands at 336 k-points) on 16 vCPUs, summing to 7.3 min.", "BoltzTraP2, band interpolation and Boltzmann transport, 4 runs (12 atoms): from 4 s (17 bands, 58 irreducible k-points) to 12 s (18 bands, 1,008 irreducible k-points) on 4 vCPUs (AMD EPYC), summing to 29 s.", "Together these used 2.0 vCPU-hours."]}}